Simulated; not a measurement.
{"formula": "MnPO4", "space_group": "C2/c", "property": "lattice thermal conductivity", "of": {"temperature_K": 600}, "method": {"name": "the phonons' Boltzmann equation with three-phonon, four-phonon and isotope scattering but none by spins, and wave-like tunnelling between branches, on forces from r²SCAN+U", "program": "The DFT code, phono3py 4.13 and FourPhonon 1.3, with our own scripts for the force constants", "known_error": "In our test of r²SCAN near 300 K on 44 crystals that are bonded in three dimensions, it lay typically 13% above single crystals' measured values and 50% above polycrystals', and one in ten was off by a factor of 2. None of those was a metal or a magnet, or held hydrogen."}, "notes": ["The crystal is taken as perfectly ordered, and any mixing of its elements on one kind of site, as in a solid solution, would usually lower the conductivity, and greatly if their masses differ widely.", "The conductivity is a mean over directions, for the perfect lattice as it is at 0 K, whether or not that survives to this temperature.", "The force constants were fitted to the forces in 118 randomly displaced supercells, with Born charges found by perturbation theory with PBEsol+U, on the crystal as relaxed in that, with a U of 3.9 eV on Mn.", "The forces are those of the ferromagnetic state that was calculated, at 0 K. Heat that the spins carry is left out, and so is their scattering of phonons. That scattering would lower the lattice's part, above all where the spins are disordered. In our test at 300 K, MnF₂, MnO and MnTe, and NiO and Fe₂O₃ with a U, came out at 0.7 to 1.4 times their measured conductivities, but Cr₂O₃ at 3.4 times.", "The strongest bonds set the cubic forces' share, which says little of a loosely held atom.", "The carriers' medians are weighted by the heat that each mode carries, and that of the free path needn't be the product of the other two. These medians follow whichever modes still carry the heat, so more scattering can raise them.", "The carriers' speed along a direction is only its part that way, and the figures that name no direction are of the mean.", "Branches are counted from the lowest at each wavevector.", "The phonons' mesh has 630 wavevectors, and a listed mode's share of the heat is that of all its equivalent wavevectors together. The modes nearest Γ also stand for the longer waves that the mesh misses, so their shares, and those of the lowest frequencies, depend on the mesh. The four-phonon rates are sampled at random, so the lifetime and share of a mode that is scattered mostly that way can be far off.", "Tunnelling between branches is in the conductivity, and is left out of the shares of the heat and of the medians.", "An element's sites are numbered in the order in which the structure lists them.", "The heat capacity and the diffusivity too are the vibrations' alone.", "Wavevectors q are in the reciprocal axes of the conventional cell.", "The remaining notes are on the crystal's structure and ground state.", "In our tests on oxides, the gap in r²SCAN with a U missed measured ones by 0.5 eV on average, and was about as often too wide as too narrow.", "r²SCAN+U can choose the wrong magnetic order, or give one to a crystal that really has none."], "structure": {"cell": {"a": 5.284, "b": 7.711, "c": 6.525, "beta": 95.71}, "sites": [["Mn", "4a", 0, 0, 0], ["P", "4e", 0, 0.3463, 0.25], ["O", "8f", 0.0032, 0.2389, 0.0546], ["O", "8f", 0.2401, 0.4643, 0.2676]], "relaxed_in": "r²SCAN+U (U = 1.7 eV on Mn)", "starting_structure": "a calculated one from the Alexandria database"}, "values": {"conductivity_W_per_m_K": 4.6, "conductivity_by_axis_W_per_m_K": {"a": 5.1, "b": 5.0, "c": 3.4}, "principal_conductivities_W_per_m_K": [2.3, 5.0, 6.5], "isotopically_pure_conductivity_W_per_m_K": 4.6, "conductivity_in_100_nm_grains_W_per_m_K": 3.7, "conductivity_by_axis_within_one_100_nm_grain_W_per_m_K": {"a": 4.1, "b": 3.9, "c": 2.8}, "frequency_below_which_heat_is_carried_in_100_nm_grains_cm-1": {"50%": 101, "90%": 345}, "percent_of_heat_by_the_lowest_three_branches_in_100_nm_grains": 63, "lattice_thermal_diffusivity_mm2_per_s": 1.4, "isochoric_heat_capacity_MJ_per_m3_K": 3.25, "heat_carriers": {"median_free_path_nm": 17, "median_speed_km_per_s": 3.8, "median_lifetime_ps": 4.1, "percent_of_heat_capacity_that_carries_half_the_heat": 0.68}, "heat_carriers_along_the_best_direction": {"median_speed_km_per_s": 3.5, "median_lifetime_ps": 4.0, "percent_of_heat_capacity_that_carries_half_the_heat": 0.43}, "heat_carriers_along_the_worst_direction": {"median_speed_km_per_s": 1.9, "median_lifetime_ps": 2.2, "percent_of_heat_capacity_that_carries_half_the_heat": 0.81}, "frequency_below_which_heat_is_carried_cm-1": {"50%": 84, "90%": 313}, "percent_of_heat_by_frequency_cm-1": {"0 to 50": 20, "50 to 100": 40, "100 to 150": 14, "150 to 200": 6, "200 to 250": 7, "250 to 300": 3, "300 to 350": 4, "350 to 400": 1, "400 to 450": 1, "over 450": 5}, "percent_of_heat_by_branch": {"1": 17, "2": 29, "3": 26, "4": 2, "5": 2, "6": 4, "7 to 36": 21}, "modes_that_carry_the_most_heat": [{"branch": 3, "at": "q = (0, 1/5, 0)", "equivalent_wavevectors": 2, "frequency_cm-1": 56, "speed_km_per_s": 6.4, "lifetime_ps": 19, "percent_of_heat": 4.0}, {"branch": 3, "at": "q = (1/9, 0, 0)", "equivalent_wavevectors": 2, "frequency_cm-1": 60, "speed_km_per_s": 8.6, "lifetime_ps": 12, "percent_of_heat": 3.5}, {"branch": 3, "at": "q = (1/9, 1/5, 0)", "equivalent_wavevectors": 4, "frequency_cm-1": 83, "speed_km_per_s": 7.7, "lifetime_ps": 7.1, "percent_of_heat": 3.4}, {"branch": 3, "at": "q = (0, 0, 1/7)", "equivalent_wavevectors": 2, "frequency_cm-1": 47, "speed_km_per_s": 7.3, "lifetime_ps": 14, "percent_of_heat": 3.2}, {"branch": 2, "at": "q = (1/9, 0, 0)", "equivalent_wavevectors": 2, "frequency_cm-1": 30, "speed_km_per_s": 4.4, "lifetime_ps": 34, "percent_of_heat": 2.7}, {"branch": 2, "at": "q = (0, 1/5, 0)", "equivalent_wavevectors": 2, "frequency_cm-1": 45, "speed_km_per_s": 5.0, "lifetime_ps": 17, "percent_of_heat": 2.3}, {"branch": 3, "at": "q = (0, 1/5, 1/7)", "equivalent_wavevectors": 4, "frequency_cm-1": 79, "speed_km_per_s": 6.9, "lifetime_ps": 5.7, "percent_of_heat": 2.2}, {"branch": 2, "at": "q = (0, 1/5, 1/7)", "equivalent_wavevectors": 4, "frequency_cm-1": 47, "speed_km_per_s": 4.1, "lifetime_ps": 16, "percent_of_heat": 2.2}], "heat_capacity_weighted_anharmonic_linewidth_percent_of_frequency": 3.4, "cubic_forces_at_classical_thermal_displacements_percent_of_harmonic": 18, "four_phonon_percent_of_heat_carrying_phonons_scattering": 15, "tunnelling_percent_of_conductivity": 12}, "ground_state": {"method": "r²SCAN+U", "program": "dft", "energy_above_hull_meV_per_atom": 0, "magnetic_order": "ferromagnetic"}, "notes_on_the_results": {"notes": ["The direction of the lowest principal value lies 30° from c.", "The conductivity would be 19% higher without four-phonon scattering, and unchanged in the relaxation-time approximation.", "Our own correction for the longest sound waves, which phono3py's mesh samples poorly, gives 13% of the conductivity.", "The grains' walls are taken to scatter every phonon. The conductivity in grains includes 0.58 W/(m K) of tunnelling, which was calculated again with the walls' scattering added to the modes' widths. The values by axis within one grain include tunnelling.", "Tunnelling isn't calculated again for the mean values without four-phonon scattering and with one isotope of each element, but is held at 0.58 W/(m K).", "By the fitted force constants, the lowest optical mode at Γ is 143 cm⁻¹, with 80% of its kinetic energy on O (55% on O2 and 25% on O1) and 20% on P; and the lowest mode of the waves that double the cell, at q = (0, 0, 1/2), is 85 cm⁻¹, with 41% of its kinetic energy on Mn, 41% on O (24% on O2 and 17% on O1) and 18% on P. A mode can be low because its atoms are heavy, so these shares needn't show which atom is held most loosely.", "A separate calculation of its harmonic spectrum, by frozen waves, found no imaginary mode at its own wavevectors.", "The remaining notes are on the crystal's structure and ground state.", "The gap depends on the magnetic order: on the k-points of the final runs in r²SCAN+U, an order with opposed spins at +5.0 meV per Mn has a gap about 0.4 eV wider than the given order's."]}, "run_times": {"this_property": ["Drawing of randomly displaced supercells: 2 s on 4 vCPUs (Intel Xeon).", "r²SCAN+U single point, 122 runs (spin-polarised): from 10 s (48 atoms, 2×2×2 k-mesh) to 53 s (60 atoms, 12 k-points) on 16 vCPUs, summing to 40 min.", "PBEsol+U single point, 5 runs (12 atoms, spin-polarised): from 6 s (45 k-points, light settings) to 24 s (294 k-points) on 4 vCPUs (AMD EPYC), summing to 54 s.", "PBEsol+U search for the lowest filling of the orbitals, 2 runs (12 atoms, 18 k-points, spin-polarised, light settings): 4 to 5 s each on 4 vCPUs (AMD EPYC).", "PBEsol+U relaxation (12 atoms, 75 k-points, spin-polarised, 6 steps): 8 s on 16 vCPUs (AMD EPYC).", "PBEsol+U single point with band energies, 3 runs (12 atoms, 294 k-points, spin-polarised): from 9 s (bands at 30 k-points) to 13 s (bands at 230 k-points) on 16 vCPUs (AMD EPYC), summing to 33 s.", "PBEsol+U DFPT permittivity and Born charges with their ground state (12 atoms, 160 k-points, further k-points of its own for the field's response, spin-polarised): 36 s on 16 vCPUs (Intel Xeon).", "phono3py and FourPhonon, phonon Boltzmann transport with three-phonon scattering and randomly sampled four-phonon processes, after a fit of force constants to given forces (12 atoms, 630 three-phonon q-points): 4.8 min on 16 vCPUs (Intel Xeon).", "Together these used 12 vCPU-hours."]}}